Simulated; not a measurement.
{"formula": "CuSCN", "space_group": "R3m", "property": "point defect", "of": {"defect": "Cl on S's site"}, "method": {"name": "r²SCAN supercell at one k-point, searched from several starting structures in PBEsol, corrected for its size, and set against HSE06's band edges", "program": "VASP 6.6.1, with our DFT code for the band edges and the permittivity, and pydefect 0.10.1 for the correction", "known_error": "Twenty donors' levels were 0.15 eV from measured ones on average, but the seven deeper than 0.1 eV were 0.4 off and the worst 1.4; formation energies were 0.5 eV off for Schottky and Frenkel pairs, nearly all in halides, and a like calculation of neutral oxygen vacancies was 0.8 eV off."}, "notes": ["Charges from +1 to −1 were calculated, in a supercell of 48 atoms whose images lie 9.6 Å apart. There, at one mean-value k-point, away from Γ, VASP relaxed ten defect structures with PBEsol, and then, with r²SCAN, the best at each charge that the defect held. A relaxation stops, often at its first step in the second functional, once it is predicted to gain under 4 meV more in the first or 8 meV in the second, and that gain is counted. One that runs out of steps may have up to 50 meV left. The size correction (after Kumagai and Oba) uses a static permittivity of 4.8 to 6.4 by axis.", "The remaining notes are on the crystal's structure and ground state.", "r²SCAN puts Cu's and Ag's filled d levels too high, so such a compound's gap is typically 0.6 to 1.1 eV too narrow, and can close."], "caution": "Some of these results are doubtful; see the notes after them.", "values": {"host_band_gap_eV": 3.42, "stable_charges": [0, -1], "transition_levels": [{"charges": "0/-1", "above_valence_band_eV": 0.76, "below_conduction_band_eV": 2.67}], "formation_energy_with_fermi_level_at_valence_band_top_eV": {"+1": 1.8, "0": 1.13, "-1": 1.89}, "formation_energy_with_fermi_level_in_mid_gap_eV": 0.18, "growth_for_these_energies": {"chemical_potentials_from_elements_at_0_K_eV": {"Cl": -1.2, "S": -0.42}, "in_equilibrium_with": ["the phases into which the crystal would decompose, in its place", "Cl₂ gas at 1000 K and 1 bar", "solid CuS from our own calculations", "solid Cu₃S₂ (structure by analogy)"]}, "unpaired_electrons": {"0": 1, "-1": 0}}, "structure": {"cell": {"a": 3.788, "c": 16.377}, "sites": [["Cu", "3a", 0, 0, 0], ["C", "3a", 0, 0, 0.1862], ["N", "3a", 0, 0, 0.115], ["S", "3a", 0, 0, 0.2876]], "relaxed_in": "r²SCAN", "starting_structure": "a calculated one from the Materials Project"}, "ground_state": {"method": "r²SCAN", "program": "our DFT code", "energy_above_hull_meV_per_atom": 286, "magnetic_order": "none"}, "notes_on_the_results": {"notes": ["Aligned by the mean electrostatic potential, HSE06's valence-band top lies 0.64 eV below r²SCAN's, and its conduction-band bottom 0.37 eV above r²SCAN's, whose gap is 2.41 eV with the supercell's settings. Unless it is said below, a deep level stays put while those edges move, so its depth changes by that edge's shift.", "At a charge of 0, with one unpaired electron and 43% of the atoms' spin on one Cu, it has 3 Cu at 2.30 to 2.41 Å, where S had 1 C at 1.66 Å and 3 Cu at 2.31 Å (of which 1 C is now 2.90 Å away), and lies 0.9 Å off the site, and one C atom has moved 1.2 Å off its site. At a charge of −1, it has 3 Cu at 2.31 to 2.38 Å, where S had 1 C at 1.66 Å and 3 Cu at 2.31 Å (of which 1 C is now 3.29 Å away), and lies 1.2 Å off the site, and one Cu atom has moved 1.1 Å off its site.", "At a charge of +1 it or the atoms near it can rearrange, but the best such structure that was found misses being stable by 0.66 eV where it comes nearest: it has 1 C at 1.61 Å, where S had 1 C at 1.66 Å and 3 Cu at 2.31 Å (of which 3 Cu are now 3.12 to 3.25 Å away), and 3 Cu atoms have moved 0.8 to 0.9 Å away from the defect's site.", "By these energies the crystal can't form from N₂ at 1000 K and 1 bar (−1.03 eV for N), so, of the growths that its competing phases allow, the one that needs the least of that gas is taken, whether or not it is the best. These energies put the crystal 282 meV per atom above its competing phases of other formulas, so it is taken as level with them, which narrows the chemical potentials' range or fixes them.", "The following capture's numbers are only for information, and aren't settled, since its level may in truth be shallow. At a charge of 0 the defect can capture an electron from the conduction-band bottom, which frees 2.67 eV. The atoms then move, by 8.7 amu^½ Å in mass-weighted distance, and give 0.38 eV to phonons, so the emission peaks at 2.29 eV. Of that relaxation, 0.09 eV is the correction for the cell's size, mostly for the ions' polarisation beyond it. The motion and its forces are only those within the cell. By the forces that set off that motion, the phonons' mean energy is 33 meV, and so the Huang–Rhys factor is 11. That makes the band 0.26 eV wide at half its height in the cold, and 0.35 eV at 300 K. The two states' parabolas cross 3.4 eV up, which is the classical barrier to capture without light. Any error in HSE06's gap passes into these energies.", "With the Fermi level less than 1.53 eV below the conduction-band bottom its energy is below zero, so it would form until it had pushed the Fermi level back. No growth is in equilibrium with so unstable a crystal. Its own atoms' chemical potentials are on average 0.28 eV higher than those that are used, and one element's may be many times that, which would shift the formation energies, but not the levels.", "The depth of the level (0/−1) is nearly all the valence-band top's move to HSE06's and the size correction, so it may in truth be shallow. Only the nearest neighbours are listed, so longer bonds may be left out. HSE06 often makes so wide a gap too narrow, by a few tenths of an eV or, in the widest, by over 2 eV, so levels may lie further from one edge or both than is given, and one just inside the true gap may be missed. The edges' error also passes into the formation energies of charged states, and of those with a shallow or localised carrier."]}, "run_times": {"this_property": ["Our DFT code, r²SCAN single point (4 atoms, 196 k-points): 5 s on 4 vCPUs (Intel Xeon Platinum 8259CL).", "Our DFT code, HSE06 single point with band energies (4 atoms, 196 k-points, bands at 1 k-point): 9 s on 16 vCPUs (AMD EPYC).", "Our DFT code, r²SCAN single point with band energies (4 atoms, 320 k-points, bands at 4 k-points): 3 s on 4 vCPUs (Intel Xeon 6975P-C).", "Our DFT code, r²SCAN DFPT Γ-point phonons, permittivity and Born charges with their ground state (4 atoms, 196 k-points, further k-points of its own for the field's response): 38 s on 4 vCPUs (Intel Xeon Platinum 8259CL).", "pydefect, finite-size charge corrections, 11 runs: 2 to 4 s each on 4 vCPUs, summing to 27 s.", "Its runs, timed or not, include those on the perfect crystal, and any on an element, but not those behind its hull of competing phases."]}}